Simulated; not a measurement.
{"formula": "Sr2SnSe5", "space_group": "P2_12_12", "property": "relaxed structure and ground state", "method": {"name": "PBE0", "program": "dft", "in_general": "The crystal is relaxed with density functional theory in a plane-wave PAW code, using PBE0, a hybrid functional with a quarter of exact exchange, with spin. DFT starts from a learned potential's guess (PET-MAD or PET-OMat) where that lies near the starting structure, and from the starting structure too where the guess goes far. A few collinear magnetic orders are tried wherever a moment survives, and the relaxation keeps the starting symmetry unless such an order lowers it. All this is at 0 K, for perfectly ordered crystals, without zero-point energy, spin–orbit coupling, a Hubbard U or long-range dispersion forces. Here r²SCAN relaxes each crystal first and searches its magnetic orders. PBE0 then relaxes it again on a coarser k-mesh, and its energy is corrected to the usual mesh by the change that r²SCAN shows between the two. In HSE06, where we tested it, that leaves an error of about 2 meV per atom in an insulator, and up to 20 in a metal. Where both functionals give a crystal no moments and a gap of over 0.15 eV, and r²SCAN shows that the coarser mesh displaces its structure, that is corrected in the same way.", "caveats": ["Here k is in the reciprocal axes of the conventional cell. PBE0 is meant for wide gaps. In our tests, those that it put under 5 eV were 0.5 eV too wide on average, though ZnO's and AgCl's were a little too narrow."]}, "structure": {"cell": {"a": 12.124, "b": 16.731, "c": 8.732}, "sites": [["Sr", "4c", 0.1144, 0.1801, 0.255], ["Sr", "4c", 0.1188, 0.1811, 0.7591], ["Sr", "4c", 0.2446, 0.4319, 0.2431], ["Sr", "4c", 0.2486, 0.4298, 0.7423], ["Sn", "4c", 0.0523, 0.6025, 0.5115], ["Sn", "4c", 0.0929, 0.6751, 0.984], ["Se", "2a", 0, 0, 0.353], ["Se", "2a", 0, 0, 0.8427], ["Se", "2b", 0, 0.5, 0.2872], ["Se", "2b", 0, 0.5, 0.7277], ["Se", "4c", 0.0568, 0.8916, 0.511], ["Se", "4c", 0.0609, 0.8938, 0.0078], ["Se", "4c", 0.1168, 0.3277, 0.9956], ["Se", "4c", 0.1286, 0.3204, 0.4949], ["Se", "4c", 0.1263, 0.7356, 0.7193], ["Se", "4c", 0.1333, 0.7523, 0.2251], ["Se", "4c", 0.243, 0.0751, 0.5126], ["Se", "4c", 0.2457, 0.5718, 0.988]], "relaxed_in": "PBE0", "starting_structure": "a measured one from the Crystallography Open Database", "before_relaxation": {"space_group": "P2_12_12", "cell": {"a": 12.057, "b": 16.583, "c": 8.639}, "sites": [["Sr", "4c", 0.1148, 0.1787, 0.2545], ["Sr", "4c", 0.1172, 0.1793, 0.7584], ["Sr", "4c", 0.2457, 0.4294, 0.2415], ["Sr", "4c", 0.247, 0.4291, 0.7404], ["Sn", "4c", 0.053, 0.6034, 0.5], ["Sn", "4c", 0.0927, 0.674, 0.9855], ["Se", "2a", 0, 0, 0.3489], ["Se", "2a", 0, 0, 0.8433], ["Se", "2b", 0, 0.5, 0.273], ["Se", "2b", 0, 0.5, 0.7204], ["Se", "4c", 0.0579, 0.8914, 0.5117], ["Se", "4c", 0.061, 0.8933, 0.0115], ["Se", "4c", 0.1179, 0.3254, 0.9945], ["Se", "4c", 0.1279, 0.3186, 0.495], ["Se", "4c", 0.1309, 0.7389, 0.723], ["Se", "4c", 0.1333, 0.7482, 0.2344], ["Se", "4c", 0.2424, 0.0731, 0.5132], ["Se", "4c", 0.2454, 0.5698, 0.9876]]}}, "values": {"volume_Å3_per_atom": 27.68, "density_g_per_cm3": 5.17, "formation_energy_eV_per_atom": -1.316, "band_gap_eV": 2.54, "least_direct_gap_eV": 2.59, "magnetic_order": "none"}, "measured": ["Measured at an unlisted temperature: a = 12.057 Å, b = 16.583 Å and c = 8.639 Å (Assoud et al., Chemistry of Materials, 2004; COD 4000404). The relaxed volume is 2.5% larger. In the measured cell, the relaxed fractional coordinates put every atom within 0.13 Å of its measured place."], "notes_on_the_results": {"notes": ["Relaxed Sr₂SnSe₅: space group P2_12_12, 64 atoms in the primitive cell, 27.68 Å³ per atom, 5.17 g/cm³", "Neighbours: Sr1, Sr2 and Sr3 have 9 Se at 3.15 to 3.65 Å. Sr4 has 9 Se at 3.18 to 3.37 Å. Sn1 has 5 Se (4 at 2.53 to 2.68 and 1 at 3.01 Å). Sn2 has 4 Se at 2.52 to 2.56 Å [SnSe₄, with angles of 100 to 136°]. Se1 and Se2 have 2 Se at 2.38 to 2.40 Å (106 to 109° apart) and 4 Sr at 3.37 to 3.43 Å. Se3 and Se4 have 2 Sn at 2.63 to 2.68 Å (86 to 88° apart) and 2 Sr at 3.20 to 3.24 Å. Se5 and Se6 have 1 Se at 2.38 to 2.40 Å and 4 Sr at 3.23 to 3.32 Å. Se7, Se8, Se11 and Se12 have 1 Sn at 2.53 to 2.55 Å and 4 Sr at 3.15 to 3.35 Å. Se9 has 2 Sn at 2.56 and 3.01 Å and 3 Sr (1 at 3.29, 1 at 3.30 and 1 at 3.65 Å). Se10 has 1 Sn at 2.52 Å and 3 Sr (1 at 3.22, 1 at 3.24 and 1 at 3.31 Å). The shortest Sn–Sn distance is 3.66 Å.", "Formation energy: −1.316 eV per atom, from fcc Sr (space group Fm-3m), grey Sn (space group Fd-3m) and trigonal Se (space group P3_121).", "Magnetism: no moments.", "r²SCAN had relaxed the crystal to 27.65 Å³ per atom.", "Band gap (PBE0): 2.54 eV, indirect, from a point near k = (0.33, 0, 0) to Γ. At their nearest, the two edges' k-points lie 0.17 Å⁻¹ apart. The least direct gap is 2.59 eV, at Γ. On this structure r²SCAN's gap is 1.41 eV, and its least direct gap is 1.44 eV. Here k is in the reciprocal axes of the conventional cell. PBE0 is meant for wide gaps. In our tests, those that it put under 5 eV were 0.5 eV too wide on average, though ZnO's and AgCl's were a little too narrow."]}, "run_times": {"this_calculation": ["The learned potential PET-MAD, first guess at the structure, which DFT may not use (64 atoms): 13 s on 4 vCPUs (AMD EPYC).", "r²SCAN single point, 3 runs (64 atoms): from 65 s (8 k-points, spin-polarised) to 1.9 min (45 k-points) on 16 vCPUs, summing to 4.1 min.", "r²SCAN single point (64 atoms, 2 k-points): 32 s on 4 vCPUs (Intel Xeon).", "r²SCAN relaxation (64 atoms, 8 k-points, 8 steps): 98 s on 16 vCPUs (AMD EPYC).", "PBE0 relaxation (64 atoms, 2 k-points, 8 steps): 2.5 min on 32 vCPUs (AMD EPYC).", "r²SCAN single point with band energies, 2 runs (64 atoms, 8 k-points): 1.9 min (bands at 11 k-points) and 3.4 min (bands at 34 k-points) on 16 vCPUs.", "PBE0 single point with band energies (64 atoms, 4 k-points, bands at 1 k-point): 2.2 min on 32 vCPUs (AMD EPYC).", "Together these used 5.5 vCPU-hours."]}}